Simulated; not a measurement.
{"formula": "Gd2YIrAu2In3", "space_group": "Amm2", "property": "relaxed structure and formation energy", "method": {"name": "r²SCAN", "program": "our DFT code", "known_error": "On alloys and other crystals with few anions or none in our tests, it missed measured formation enthalpies by 0.05 eV per atom and volumes by 1.5% on average. Its competing phases and elements may have used any of our builds. Put on one zero, their energies agreed within 0.13 meV per atom in nine of ten, but about one magnetic run in fifty ended in another state."}, "notes": ["A learned potential took the relaxation's first steps, and DFT finished it. No distortion of lower symmetry was looked for, except any that an order of spins or orbitals brings, so the crystal may be unstable against one.", "The values with spin–orbit coupling rest on a further run, with no atom moved and the spins started along c. All the others leave it out. In our tests on six compounds, our DFT code and VASP differed by 0.01 eV per atom on average in the coupling's effect on the formation energy.", "The hull is built from a list of measured and predicted phases of these elements, in the same method. Most of those were relaxed by a learned potential and then loosely by DFT, which in a few left the potential's cell as it was.", "In our tests the cohesive energies of 22 transition metals missed by 0.4 eV per atom on average, and a compound carries its elements' errors in proportion.", "The states at the Fermi level are averaged over about 0.1 eV.", "A label such as In1 counts that element's sites, in the structure's order.", "Our list of phases has no other structure of this formula, so none was compared.", "r²SCAN can choose the wrong magnetic order in a metal."], "structure": {"cell": {"a": 4.005, "b": 13.252, "c": 7.673}, "sites": [["Gd", "4d", 0, 0.1993, 0], ["Y", "2a", 0, 0, 0.4028], ["Ir", "2a", 0, 0, 0.8026], ["Au", "4e", 0.5, 0.1662, 0.3014], ["In", "2b", 0.5, 0, 0.0536], ["In", "4e", 0.5, 0.1252, 0.6746]], "relaxed_in": "r²SCAN", "before_relaxation": {"source": "a calculated one from the Open Quantum Materials Database", "space_group": "Amm2", "cell": {"a": 3.962, "b": 13.404, "c": 7.753}, "sites": [["Gd", "4d", 0, 0.1991, 0], ["Y", "2a", 0, 0, 0.4031], ["Ir", "2a", 0, 0, 0.8009], ["Au", "4e", 0.5, 0.1663, 0.301], ["In", "2b", 0.5, 0, 0.0546], ["In", "4e", 0.5, 0.1264, 0.6737]]}}, "values": {"formation_energy_eV_per_atom": -0.83, "energy_above_hull_meV_per_atom": 0, "cohesive_energy_eV_per_atom": 4.53, "band_gap_eV": 0.0, "states_at_fermi_level_per_eV_per_atom": 0.57, "unenhanced_sommerfeld_coefficient_mJ_per_K2_per_mol_of_atoms": 1.34, "density_g_per_cm3": 10.88, "volume_Å3_per_atom": 22.62, "magnetic_order": "antiferromagnetic", "kind_of_order_is_decided_in_this_method": true, "net_moment_μB_per_formula_unit": 0.0, "formation_energy_with_spin_orbit_eV_per_atom": -0.849, "band_gap_with_spin_orbit_eV": 0.0, "states_at_fermi_level_with_spin_orbit_per_eV_per_atom": 0.54, "dimensions_of_bonding": 3, "is_polar": true, "nearest_neighbours_Å": {"Ir–In": 2.78, "Au–In": 2.91, "Gd–Ir": 3.04, "Y–Ir": 3.07}, "neighbours": {"Gd": "1 Ir at 3.04 Å, 4 Au (2 at 3.08 and 2 at 3.09 Å) and 6 In (2 at 3.34 and 4 at 3.35 Å)", "Y": "1 Ir at 3.07 Å, 4 Au at 3.08 Å and 6 In (4 at 3.33 and 2 at 3.35 Å)", "Ir": "6 In at 2.78 Å, 2 Gd at 3.04 Å and 1 Y at 3.07 Å", "Au": "3 In (2 at 2.91 and 1 at 2.93 Å), 2 Y at 3.08 Å and 4 Gd (2 at 3.08 and 2 at 3.09 Å)", "In1": "2 Ir at 2.78 Å, 2 Au at 2.91 Å, 4 Gd at 3.34 Å, 2 Y at 3.35 Å and 2 In at 3.35 Å", "In2": "2 Ir at 2.78 Å, 2 Au at 2.91 and 2.93 Å, 2 In at 3.32 and 3.35 Å, 2 Y at 3.33 Å and 4 Gd at 3.35 Å"}, "lowest_mixture_of_other_formulas": [{"formula": "Gd3IrAu2In3", "space_group": "P-62m", "share_of_atoms": 0.667, "formation_energy_eV_per_atom": -0.814, "structure_is_from": "OQMD"}, {"formula": "Y3IrAu2In3", "space_group": "P-62m", "share_of_atoms": 0.333, "formation_energy_eV_per_atom": -0.858, "structure_is_from": "OQMD"}], "energy_above_that_mixture_meV_per_atom": -1}, "notes_on_the_results": {"notes": ["The formation energy is relative to ferromagnetic hcp Gd, hcp Y (ferromagnetic in r²SCAN, unlike the real metal; the moments lower that metal by about 40 meV per Y atom), fcc Ir, fcc Au and tetragonal In."]}, "run_times": {"relaxation_and_ground_state": ["The learned potential PET-OMat, first guess at the structure, which DFT may not use (9 atoms): 5 s on 4 vCPUs (AMD EPYC).", "Our DFT code, r²SCAN single point, 5 runs (9 atoms, spin-polarised): from 31 s (54 k-points) to 83 s (250 k-points, light settings) on 4 vCPUs (Intel Xeon), summing to 4.7 min.", "Our DFT code, r²SCAN single point, 15 runs (spin-polarised): from 21 s (9 atoms, 336 k-points, light settings) to 83 s (18 atoms, 240 k-points) on 16 vCPUs (Intel Xeon), summing to 12 min.", "Our DFT code, r²SCAN relaxation, 4 runs (spin-polarised): from 34 s (9 atoms, 180 k-points, 5 steps) to 3.8 min (18 atoms, 240 k-points, 5 steps) on 16 vCPUs (Intel Xeon), summing to 6.6 min.", "Our DFT code, r²SCAN single point with band energies (18 atoms, 240 k-points, bands at 102 k-points, spin-polarised): 2.5 min on 16 vCPUs (Intel Xeon).", "Our DFT code, r²SCAN single point with density of states (18 atoms, 48 k-points, 384-point k-mesh for the density of states, spin-polarised): 2.0 min on 16 vCPUs (Intel Xeon).", "Our DFT code, r²SCAN+SOC single point with density of states (18 atoms, 48 k-points, 384-point k-mesh for the density of states): 3.5 min on 16 vCPUs (Intel Xeon).", "Together these used 7.4 vCPU-hours."]}}